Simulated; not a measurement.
{"formula": "Mn2Ni9As", "space_group": "P4/mmm", "property": "relaxed structure and formation energy", "method": {"name": "r²SCAN", "program": "dft", "known_error": "On magnetic metals in our tests, it missed measured formation enthalpies by 0.08 eV per atom and volumes by 2% on average. Its competing phases and elements may have used any of our builds. Put on one zero, their energies agreed within 0.13 meV per atom in nine of ten, but about one magnetic run in fifty ended in another state."}, "notes": ["A learned potential took the relaxation's first steps, and DFT finished it. No distortion of lower symmetry was looked for, except any that an order of spins or orbitals brings, so the crystal may be unstable against one.", "The hull is built from a list of measured and predicted phases of these elements, in the same method. Most of those were relaxed by a learned potential and then loosely by DFT, which in a few left the potential's cell as it was.", "In our tests the cohesive energies of 22 transition metals missed by 0.4 eV per atom on average, and a compound carries its elements' errors in proportion.", "The states at the Fermi level are averaged over about 0.1 eV.", "A label such as Ni1 counts that element's sites, in the structure's order.", "Our list of phases has no other structure of this formula, so none was compared.", "r²SCAN can give a metal moments that are too large, or that the real one lacks, and can choose the wrong order."], "structure": {"cell": {"a": 3.554, "c": 10.647}, "sites": [["Mn", "2g", 0, 0, 0.3354], ["Ni", "1c", 0.5, 0.5, 0], ["Ni", "2e", 0, 0.5, 0.5], ["Ni", "2h", 0.5, 0.5, 0.3322], ["Ni", "4i", 0, 0.5, 0.1666], ["As", "1a", 0, 0, 0]], "relaxed_in": "r²SCAN", "before_relaxation": {"source": "a calculated one from the Alexandria database", "space_group": "P4/mmm", "cell": {"a": 3.58, "c": 10.705}, "sites": [["Mn", "2g", 0, 0, 0.3353], ["Ni", "1c", 0.5, 0.5, 0], ["Ni", "2e", 0, 0.5, 0.5], ["Ni", "2h", 0.5, 0.5, 0.3326], ["Ni", "4i", 0, 0.5, 0.1673], ["As", "1a", 0, 0, 0]]}}, "values": {"formation_energy_eV_per_atom": -0.184, "energy_above_hull_meV_per_atom": 14, "cohesive_energy_eV_per_atom": 4.45, "band_gap_eV": 0.0, "states_at_fermi_level_per_eV_per_atom": 0.54, "unenhanced_sommerfeld_coefficient_mJ_per_K2_per_mol_of_atoms": 1.28, "density_g_per_cm3": 8.81, "volume_Å3_per_atom": 11.2, "magnetic_order": "ferromagnetic", "kind_of_order_is_decided_in_this_method": true, "net_moment_μB_per_formula_unit": 12.24, "dimensions_of_bonding": 3, "is_polar": false, "nearest_neighbours_Å": {"Mn–Ni": 2.5, "Ni–Ni": 2.5, "Ni–As": 2.51}, "neighbours": {"Mn": "12 Ni (4 at 2.50, 4 at 2.51 and 4 at 2.53 Å) [cuboctahedron]", "Ni1": "8 Ni at 2.51 Å and 4 As at 2.51 Å", "Ni2": "4 Mn at 2.50 Å and 8 Ni (4 at 2.51 and 4 at 2.52 Å) [cuboctahedron]", "Ni3": "8 Ni (4 at 2.50 and 4 at 2.52 Å) and 4 Mn at 2.51 Å [cuboctahedron]", "Ni4": "8 Ni (2 at 2.50 and 6 at 2.51 Å), 2 As at 2.51 Å and 2 Mn at 2.53 Å", "As": "12 Ni at 2.51 Å [AsNi₁₂ cuboctahedron]"}, "shortest_distances_of_other_pairs_Å": {"Mn–Mn": 3.5}, "lowest_mixture_of_other_formulas": [{"formula": "MnNi3", "space_group": "Pm-3m", "share_of_atoms": 0.667, "formation_energy_eV_per_atom": -0.203, "structure_is_from": "the Materials Project"}, {"formula": "Ni12As5", "space_group": "I4/m", "share_of_atoms": 0.283, "formation_energy_eV_per_atom": -0.224, "structure_is_by_analogy": true}, {"formula": "Ni", "share_of_atoms": 0.05}], "energy_above_that_mixture_meV_per_atom": 14}, "notes_on_the_results": {"notes": ["Through its 4 As, Ni1 shares edges with 12 Ni, and corners with 20 Ni (Ni–As–Ni 120 to 180°). Through its 2 As, Ni4 shares edges with 3 Ni, and corners with 16 Ni (Ni–As–Ni 60 to 180°). That count leaves out Mn.", "The formation energy is relative to antiferromagnetic δ-Mn (lower in r²SCAN than its usual form), ferromagnetic fcc Ni and black As (not its usual form).", "The relaxed crystal is itself among the listed phases, one from Alexandria."]}, "run_times": {"relaxation_and_ground_state": ["The learned potential PET-OMat, first guess at the structure, which DFT may not use (12 atoms): 7 s on 4 vCPUs (AMD EPYC).", "r²SCAN single point, 6 runs (12 atoms, spin-polarised): from 18 s (100 k-points) to 54 s (324 k-points, light settings) on 4 vCPUs (AMD EPYC), summing to 3.0 min.", "r²SCAN single point, 13 runs (spin-polarised): from 13 s (12 atoms, 726 k-points) to 65 s (48 atoms, 96 k-points, light settings) on 16 vCPUs (AMD EPYC), summing to 6.5 min.", "r²SCAN relaxation, 2 runs (spin-polarised, 5 steps): 15 s (12 atoms, 288 k-points) and 93 s (24 atoms, 392 k-points) on 16 vCPUs (AMD EPYC).", "r²SCAN single point with band energies (12 atoms, 726 k-points, bands at 164 k-points, spin-polarised): 31 s on 16 vCPUs (AMD EPYC).", "Together these used 2.6 vCPU-hours."]}}